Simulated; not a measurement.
{"formula": "Ca4Nb2O9", "space_group": "P2_1/c", "property": "point defect", "of": {"defect": "Li on Ca's site", "site": ["Ca", "4e", 0.3776, 0.0165, 0.0738]}, "method": {"name": "DD-RSH-CAM supercell at one k-point, with the atoms held where r²SCAN left them after a search in PBEsol, and corrected for its size", "program": "VASP 6.6.1, with our DFT code for the band gap and the permittivities, and pydefect 0.10.1 for the correction", "known_error": "Four deep acceptors' levels were 0.4 to 1.2 eV deeper than measured."}, "notes": ["This Li has no valence electron left to give once the defect's charge is −1, so at +1 the further holes are on the host's atoms, some of which may have formed a new bond. Only the nearest neighbours are listed, so longer bonds may be left out.", "The remaining notes are on the crystal's structure and ground state.", "In a wide-gap oxide of Ti, V, Nb, Ta, Mo or W, the gap in r²SCAN is typically 0 to 15% below the measured edge of absorption, by our tests."], "caution": "Some of these results are doubtful; see the notes after them.", "values": {"host_band_gap_eV": 6.25, "stable_charges": null, "transition_levels": [{"charges": "+2/+1", "above_valence_band_eV": null, "below_conduction_band_eV": null}, {"charges": "+1/0", "above_valence_band_eV": null, "below_conduction_band_eV": null}, {"charges": "0/-1", "above_valence_band_eV": null, "below_conduction_band_eV": null}]}, "structure": {"cell": {"a": 9.82, "b": 5.522, "c": 17.049, "beta": 123.98}, "sites": [["Ca", "2a", 0, 0, 0], ["Ca", "2d", 0.5, 0, 0.5], ["Ca", "4e", 0.0449, 0.0204, 0.3917], ["Ca", "4e", 0.2865, 0.5022, 0.7705], ["Ca", "4e", 0.3776, 0.0165, 0.0738], ["Nb", "4e", 0.1768, 0.5103, 0.3371], ["Nb", "4e", 0.3301, 0.5082, 0.1621], ["O", "4e", 0.0474, 0.7005, 0.7502], ["O", "4e", 0.1244, 0.616, 0.4246], ["O", "4e", 0.1714, 0.1699, 0.5515], ["O", "4e", 0.1995, 0.7019, 0.6291], ["O", "4e", 0.2232, 0.0926, 0.7342], ["O", "4e", 0.2636, 0.2096, 0.4026], ["O", "4e", 0.3798, 0.6778, 0.3989], ["O", "4e", 0.4435, 0.6183, 0.1066], ["O", "4e", 0.479, 0.2133, 0.2175]], "relaxed_in": "r²SCAN", "starting_structure": "a calculated one from the Materials Project"}, "ground_state": {"method": "r²SCAN", "program": "our DFT code", "energy_above_hull_meV_per_atom": 0, "magnetic_order": "none"}, "notes_on_the_results": {"notes": ["Charges from +3 to −1 were calculated, in a supercell of 120 atoms whose images lie 11.0 Å apart. There, at one mean-value k-point, away from Γ, VASP relaxed 14 defect structures with PBEsol, and then, with r²SCAN, the best at each charge that the defect held. A relaxation stops, often at its first step in the second functional, once it is predicted to gain under 4 meV more in the first or 8 meV in the second, and that gain is counted. One that runs out of steps may have up to 50 meV left. The size correction (after Kumagai and Oba) uses a static permittivity of 21 to 51 by axis. Of three sites it is on the one that is lowest at a charge of −1, by 0.22 and 0.64 eV in PBEsol. Its other charges were started only there, and on another site its levels may differ. Of the five sites that Ca has, only three were calculated.", "VASP then ran DD-RSH-CAM on five of the defect's structures and on the perfect cell, with the atoms held. Those are the states that were stable in r²SCAN or might become so, and the hybrid hasn't tested any other charge. The valence-band top is the perfect cell's highest level, moved by r²SCAN's step from its k-point to the true top, and the gap of 6.3 eV is DD-RSH-CAM's by our DFT code. DD-RSH-CAM's share of exact exchange falls from 100% at short range to 24% at long range, which is the inverse of the crystal's electronic permittivity, and is half way between at 0.3 Å. Where a band edge is made of d levels whose shell isn't full, DD-RSH-CAM's gap can be far too wide: by 1 to 3 eV in the monoxides from MnO to NiO (Liu et al., 2020, J. Phys.: Condens. Matter 32, 015502). In our tests it is 0.7 eV too wide in TiO₂, whose shell is empty, and in LiCoO₂, whose cobalt has no moment, it is 6.5 eV where HSE06 gives 4.2.", "The study in r²SCAN has these doubts. The closed shell at a charge of +1 came out unstable beside a stable open one, from whose structure it wasn't started. So a lower form or spin of it may have been missed, and its energy and levels aren't settled. A hole traps itself beside it by 1.16 eV, and in the perfect crystal by 1.05 eV, so the defect hardly binds it, and the energy and levels at a charge of 0 aren't counted. The hybrid ran only on its structures, so a level beside a charge of +1 and 0 isn't settled here either.", "As the Fermi level rises through the gap, the defect's charge seems to go from +2 to +1, then 0, then −1. (+2/+1) isn't settled, and came out 1.33 eV above the valence-band top and 4.92 eV below the conduction-band bottom. (+1/0) isn't settled, and came out 1.85 eV above the valence-band top and 4.41 eV below the conduction-band bottom. (0/−1) isn't settled, and came out 2.02 eV above the valence-band top and 4.24 eV below the conduction-band bottom.", "Counting from the valence-band top, the study from r²SCAN's energies, in HSE06's gap of 4.9 eV, has (+2/0) unsettled at 0.71 eV; (0/−1) at 1.16 eV. That puts (0/−1) 3.78 eV below HSE06's conduction-band bottom. That study's energy at a charge of 0 isn't plain r²SCAN's, whose self-interaction tends to spread a carrier. The trapped hole's energy is taken from its orbital, as calculated in the same structure without that carrier. Not all of that study's levels are settled.", "At a charge of −1, it has 3 O at 1.91 to 1.96 Å, where Ca had 6 O at 2.27 to 2.69 Å (of which 3 O are now 3.28 to 3.58 Å away), and lies 1.0 Å off the site. At a charge of 0, with one unpaired electron and 70% of the atoms' spin on one O, it has 3 O at 1.89 to 1.93 Å, where Ca had 6 O at 2.27 to 2.69 Å (of which 3 O are now 3.35 to 3.50 Å away), and lies 0.9 Å off the site. At a charge of +1, it has 4 O at 1.89 to 2.33 Å, where Ca had 6 O at 2.27 to 2.69 Å (of which 2 O are now 3.08 to 3.52 Å away), and lies 0.7 Å off the site, and 2 O atoms have moved 0.8 Å towards the defect's site. At a charge of +2, with one unpaired electron and 84% of the atoms' spin on two O, it has 4 O at 1.86 to 2.09 Å, where Ca had 6 O at 2.27 to 2.69 Å (of which 2 O are now 3.13 to 3.51 Å away), and lies 0.8 Å off the site, and one O atom has moved 1.3 Å towards the defect's site.", "At a charge of +2, DD-RSH-CAM leaves a force of 3.5 eV/Å, net of any in the perfect cell, on an atom, so that state might gain up to some tenths of an eV by relaxing. With self-interaction taken out, the study in r²SCAN traps a hole 1.16 eV from the valence-band top, at a charge of 0. Methods can differ by half an eV or more on such a carrier, even on one structure."]}, "run_times": {"this_property": ["Our DFT code, r²SCAN DFPT permittivity and Born charges with their ground state (60 atoms, 16 k-points, further k-points of its own for the field's response): 57 s on 16 vCPUs (AMD EPYC).", "Our DFT code, RPA@r²SCAN dielectric matrix at one q-point with its ground state (60 atoms, 2 k-points, 3,198 empty bands, 100 eV screening cutoff): 6.8 min on 16 vCPUs (AMD EPYC).", "Our DFT code, DD-RSH-CAM single point (60 atoms, 8 k-points): 4.4 min on 32 vCPUs (AMD EPYC).", "Our DFT code, DD-RSH-CAM's screened stand-in single point with band energies (60 atoms, 8 k-points, bands at 4 k-points): 6.8 min on 32 vCPUs (AMD EPYC).", "Our DFT code, r²SCAN single point (60 atoms, 16 k-points): 16 s on 16 vCPUs (AMD EPYC).", "Our DFT code, HSE06 single point with band energies (60 atoms, 8 k-points, bands at 4 k-points): 5.8 min on 32 vCPUs (AMD EPYC).", "Our DFT code, r²SCAN single point with band energies (60 atoms, 30 k-points, bands at 4 k-points): 19 s on 16 vCPUs (AMD EPYC).", "Our DFT code, r²SCAN DFPT Γ-point phonons, permittivity and Born charges with their ground state (60 atoms, 16 k-points, further k-points of its own for the field's response): 6.7 min on 16 vCPUs (AMD EPYC).", "pydefect, finite-size charge corrections, 28 runs: 2 to 5 s each on 4 vCPUs, summing to 92 s.", "Its runs, timed or not, include those on the perfect crystal, and the semilocal search for the defect's structures."]}}